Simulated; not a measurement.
{"formula": "SiO2", "space_group": "C2/c", "property": "refractive index and optical absorption", "method": {"name": "r²SCAN by independent particles, moved to HSE06's gap, without excitons, local fields, phonons or spin–orbit coupling", "program": "dft", "known_error": "In our tests on 54 crystals with direct gaps over 1.2 eV, it missed the refractive index measured below the gap by 3% on average, while Abbe numbers were about a quarter too high, and absorption near the edge was often only half the measured."}, "notes": ["The onsets share the error of HSE06's gap. In our tests on 19 crystals other than halides to which it gave over 6 eV, HSE06 missed the measured gap, mostly an edge of absorption, by 0.65 eV on average, and was usually too narrow.", "The remaining notes are on the crystal's structure and ground state.", "A crystal with this formula and space group has been made, but this one began from another, predicted structure, and needn't have the same arrangement of atoms.", "The gap in r²SCAN is typically 20 to 30% too narrow, by our tests."], "caution": "The crystal's structure or ground state is in some doubt; see the notes after the results.", "structure": {"cell": {"a": 10.801, "b": 8.565, "c": 5.103, "beta": 114.14}, "sites": [["Si", "8f", 0.1574, 0.1004, 0.866], ["O", "4c", 0.25, 0.25, 0], ["O", "4e", 0, 0.8485, 0.25], ["O", "8f", 0.19, 0.0354, 0.6045]], "relaxed_in": "r²SCAN", "starting_structure": "a calculated one from the Open Quantum Materials Database"}, "values": {"refractive_index_at_long_wavelengths": 1.39, "electronic_permittivity": 1.93, "refractive_index_at_589_nm": 1.39, "birefringence_at_long_wavelengths": 0.002, "birefringence_at_589_nm": 0.002, "abbe_number": 87, "onset_of_direct_absorption_at_1_per_μm_eV": 9.1, "onset_above_band_gap_eV": 1.66, "onset_of_direct_absorption_at_10_per_μm_eV": 9.53, "direct_absorption_at_589_nm_per_μm": 0, "efficiency_of_an_ideal_solar_cell_0.5_μm_thick_by_direct_absorption_percent": 0.0}, "measured": ["Measured on SiO2 (α-quartz, P3121): electronic permittivity 2.4.", "Measured on SiO2 (amorphous): electronic permittivity 2.25.", "Measured on SiO2 (quartz, P3121): refractive index 1.553 (at 589.3 nm, 293 K).", "Measured on SiO2 (amorphous): refractive index 1.46 (infrared).", "Measured on SiO2 (quartz, P3121): size of the birefringence 0.009 (amethyst quartz).", "Measured on SiO2 (quartz, P3121): size of the birefringence 0.00903 (single crystal, at 656 nm).", "Measured on SiO2 (phase not stated): size of the birefringence 0.009."], "ground_state": {"method": "r²SCAN", "program": "dft", "energy_above_hull_meV_per_atom": 19, "magnetic_order": "none"}, "notes_on_the_results": {"notes": ["Every transition is moved up by 1.01 eV, which makes the least direct gap 7.48 eV, as in HSE06. The band gap in HSE06 is 7.43 eV, and without phonons nothing is absorbed between the two.", "The transition across r²SCAN's least direct gap, at Γ, is forbidden or nearly so: its Kane energy 2|p|²/m is under 0.01 eV. The first transition at that point whose mean Kane energy is 1 eV or more lies 1.76 eV higher.", "Direct absorption that is under 1 per μm, but can still matter in a thick piece, begins at the least direct gap of 7.48 eV.", "Some polarisation reaches 1 per μm at 9.03 eV, and at 9.20 eV all of them do, a spread of 0.16 eV. The first polarisation lies at 57° from c and the last along b, 90° apart.", "Up to 14 eV, the mean ε₂, smoothed by 0.1 eV, has a peak of 2.2 at 12.0 eV.", "The remaining notes are on the crystal's structure and ground state.", "The crystal's relaxation moved far from the starting structure.", "The crystal lies 19 meV per atom above another structure of this formula, a measured one (COD 9005017) in space group P3_221."]}, "run_times": {"this_property": ["HSE06 single point with band energies (12 atoms, 30 k-points, bands at 4 k-points): 9 s on 16 vCPUs (Intel Xeon).", "r²SCAN single point with independent-particle optics (12 atoms, 90 k-points, 79 bands, k·p interpolation between the k-points): 58 s on 4 vCPUs (Intel Xeon).", "r²SCAN single point with independent-particle optics (12 atoms, 90 k-points, 1 k-point for the optics, 29 empty bands): 18 s on 4 vCPUs (Intel Xeon).", "Together these used 7.5 vCPU-minutes."]}}